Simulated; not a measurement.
{"formula": "Ca4MnN4", "space_group": "Pnma", "property": "Bader charges", "method": {"name": "r²SCAN, with Bader's analysis of the density", "program": "our DFT code", "known_error": "In our tests on over 100 crystals, our DFT code's and VASP's mean charges of an element differed by 0.01 e in the median, and by about 0.3 e at most, in perchlorates, where our DFT code's match a calculation with all the electrons."}, "notes": ["Sites are numbered by element in the order of the structure's list, and are given only where an element's atoms differ by 0.05 e or more.", "A Bader charge is not an oxidation state: in a salt it's usually smaller, and in an alloy it also counts how the atoms share the space.", "Our own script averages the atoms' charges, and gives any maximum of the density on a bond between two like atoms of a non-metal or metalloid to those atoms.", "The remaining notes are on the crystal's structure and ground state.", "r²SCAN can choose the wrong magnetic order, or give one to a crystal that really has none."], "caution": "The crystal's structure or ground state is in some doubt; see the notes after the results.", "values": {"mean_charges_e": {"Ca": 1.44, "Mn": 0.94, "N": -1.68}, "charges_of_unlike_sites_e": {"N1": -2.02, "N2": -1.53, "N3": -1.69, "N4": -1.48}, "mean_basin_volumes_Å3": {"Ca": 13.5, "Mn": 14.5, "N": 19.5}}, "structure": {"cell": {"a": 11.037, "b": 4.892, "c": 10.844}, "sites": [["Ca", "4c", 0.0599, 0.25, 0.1122], ["Ca", "4c", 0.2309, 0.25, 0.4748], ["Ca", "4c", 0.3696, 0.25, 0.1573], ["Ca", "4c", 0.4029, 0.25, 0.8162], ["Mn", "4c", 0.1309, 0.25, 0.8504], ["N", "4c", 0.0751, 0.25, 0.3309], ["N", "4c", 0.1762, 0.25, 0.7029], ["N", "4c", 0.2369, 0.25, 0.9746], ["N", "4c", 0.4865, 0.25, 0.6053]], "relaxed_in": "r²SCAN", "starting_structure": "a calculated one from the Materials Project"}, "ground_state": {"method": "r²SCAN", "program": "our DFT code", "energy_above_hull_meV_per_atom": 66, "magnetic_order": "antiferromagnetic"}, "notes_on_the_results": {"notes": ["The remaining notes are on the crystal's structure and ground state.", "Without a U, the gap in r²SCAN of a compound with moments on an open d shell can be several times too narrow."]}, "run_times": {"this_property": ["Our DFT code, r²SCAN single point with Bader charges (72 atoms, 36 k-points, spin-polarised): 2.7 min on 16 vCPUs (AMD EPYC)."]}}